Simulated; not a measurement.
{"title": "Selective deposition: W(CO)₆ [hexacarbonyltungsten] on a layer of the inhibitor SiMe₃(NMe₂) [(dimethylamino)trimethylsilane] on bare W(110)", "layer": {"each_molecule_binds_by": "SiMe₃(NMe₂) → SiC₅H₁₄N* + ½ H₂", "molecules_in_the_full_cell": 3, "molecules_per_nm2": 2.0, "note": "The layer is taken as given here, whether or not it would form and last at a process's temperature."}, "notation": "A star marks what is bound to the surface, and an inhibitor's group is written as its formula in square brackets.", "series": [{"series": "Selective deposition: W(CO)₆ [hexacarbonyltungsten] on a layer of SiMe₃(NMe₂) [(dimethylamino)trimethylsilane] on each surface", "what_changes": "the surface"}, {"series": "Selective deposition: each precursor on a layer of SiMe₃(NMe₂) [(dimethylamino)trimethylsilane] on bare W(110)", "what_changes": "the precursor"}, {"series": "Selective deposition: W(CO)₆ [hexacarbonyltungsten] on a layer of each inhibitor on bare W(110)", "what_changes": "the inhibitor"}], "method": {"slab": "The slab was cut from the bulk crystal, with 4 atomic layers. The lowest 2 are held at the bulk's places. Its pattern was then repeated in a wider cell. Learned potentials proposed the layer's packing. For this record DFT relaxed all but the 42 held atoms of the slab's 147 (W₈₄Si₃C₁₅H₄₂N₃), in a periodic cell of 12.94 by 12.94 Å at 118° (1.48 nm²) that is 30 Å high. Those atoms and that height are the full layer's.", "dft": "Plane-wave PAW DFT, with a cutoff of 540 eV (around which the plane waves fade out), a 2×2 mesh of k-points shifted from Γ by 0.5 and 0.5 of a step, Gaussian smearing of 0.2 eV and a dipole correction. Each gas is one molecule in a box, at the same cutoff. Structures were converged on r²SCAN+rVV10's own forces, to 0.05 eV/Å, or at worst 0.1, unless a doubt says otherwise, by our optimiser, in which a learned potential only chooses the next point. Each energy is then a single point with a search for lower electronic states, magnetic ones included. The values in optB88-vdW and rev-vdW-DF2 are such single points on r²SCAN+rVV10's structures, and not those methods' own minima or saddles.", "search": "The structures were proposed by the potential PET-MAD (PET-MAD-S 1.6, learned from r²SCAN without spin), with D3(BJ) added. For binding, the whole precursor was dropped on the layer from up to 32 starts, and the lowest were briefly annealed with the layer. A reaction's own start counts as bound too, unless the potential's way in to it has a hump that would hinder it. A lower start behind such a hump is noted, or listed as a reaction if it binds by over 1.8 eV. Each search's energies count from the lowest, in DFT, of a few forms of the layer alone, among them any lower one that it had itself made. These reactions were searched, unless a note says otherwise: the sort that is fastest on the clean face and up to two others, at the roomiest places that the layer leaves, and the likeliest of a few sorts of attack on the inhibitor. For each, the precursor was lowered into the layer from up to 32 starts, held with its bonds half made, and annealed. The lowest structures were climbed to saddles, or scanned along those bonds. Where the top was low, the precursor was also drawn back out by stages, to look for a higher point on its way in. DFT then converged the best path's top and its products, but didn't follow the path between them. A saddle has a negative curvature in DFT along the reacting bonds, and may have soft unstable motions besides. Where none was reached, the top is a structure that springs held, without the springs' energy, which can lie above or below the true saddle. Where the way in has a top too, the values are for the one whose free energy at 500 K is estimated to be higher, and each rate takes whichever is higher by its own method and temperature. A second learned potential also annealed some of the best structures, and its structure is used where DFT found that clearly lower. A lower pose or path, or another reaction altogether, may exist.", "states": "All of these are r²SCAN+rVV10's, unless a key names another method. An atom's number is its place in the cell, and a bonded neighbour is any atom within about 1.3 times the sum of the covalent radii, which at a saddle can be a mere contact. Energies count from the surface before the step, with any arriving gas far away. The dipole is the whole cell's, and is positive where its positive end is on top. The room above a site is the mean distance to the inhibitors' nearest heavy atom from points 1.5, 3 and 4.5 Å above it, each counted up to 6 Å. Positions are those of the precursor and the atoms that hold it, with the vacuum along +z.", "rates": "Rates are by transition-state theory, from each named method's energies on r²SCAN+rVV10's structures, with a value for each temperature. The spread is the range of the methods' logarithms. rev-vdW-DF2 and optB88-vdW are close kin, so their agreement shows little. Gases are ideal, with their translation, rigid rotation, symmetry number and spin. Estimated vibrations come from a rule of ours, which turns a gas's rigid motions into soft vibrations and is fitted to calculated ones, so their prefactors are only typical ones. On 919 calculated states, most of them outside that fit, it misses the free energy's thermal part by 12% on average (about 13-fold in a rate at 280 °C), and by far more with bulky ligands, so it's shifted to match a like calculated state where there is one. For a bulky precursor that is bonded or reacting on an insulator's layer, that shift instead comes from fits of ours to how tightly its structure is held, made on about 4,000 calculated states. With each face left out in turn, they miss those states' thermal part by 5% on average (about threefold in a rate at 250 °C). They're less sure in the most crowded states, and at a top that is no saddle. On a conductor's layer the same fits are used, and are less sure, since they were made on insulators. They're corrected there by half of their mean miss on the clean face, for that precursor or else for others. Every site is taken to cover 0.2 nm², to match the calculated one, to ignore its neighbours and to trap each molecule that strikes it while it's empty. Desorption follows from that by detailed balance. “At once” marks a constant over kT/h, about 10¹³ s⁻¹, where this theory fails and no spread is given. A reaction's rate is how fast an unreacted site is converted for good, if that were its only reaction. A product can fall back until its by-product leaves, or until a further step uses it up, which is assumed to take a second. Only the time that a site spends unreacted is counted, so a rate can exceed that step's. A reaction with no barrier, whose product lies below the bound molecule, is taken straight from the gas, with no wait as that molecule, so its rate is an upper limit. The rate includes the wait for a molecule, so it can't exceed the collisions, and methods that all reach that limit may still differ on the barrier. Tunnelling, other conformers and a weakly bound molecule's free gliding are left out, so the spread isn't the whole error. These are single steps on an ideal face, and not rates of growth."}, "known_errors": ["This method's transition states missed our check against measurements: r²SCAN+rVV10 put 18 of 19, mostly of small molecules on silicon and metals, lower against the gas than experiments do, and was off by 0.38 eV on average (76% of their mean size, or 3.7 decades in a rate at 250 °C), and rev-vdW-DF2 by 0.30 eV (59%). A second check judged r²SCAN+rVV10's mean errors by pass marks that we fixed beforehand. Its measurements are mostly of small molecules, and its desorptions mostly of weakly bound ones, near 200 K. The 55 free-energy barriers to desorption from metals were 22% off, mostly too high, which passes, but is no better than guessing one value for all (rev-vdW-DF2 was 30% off, mostly too low, and misses). Without Au and Ag r²SCAN+rVV10's error is 32%, which would miss. The 31 on bare oxides and graphite were 18% off, which passes (rev-vdW-DF2 was 29% off, and misses). The 20 prefactors of desorption were 1.5 decades off, mostly too high, which only just passes, but is no better than guessing one value for all. The 16 free-energy barriers to a first reaction on metals were 26% off, mostly too low, which misses (rev-vdW-DF2 was 26% off, mostly too low, and misses). The 14 free-energy barriers to a layer's decomposition on metals were 51% off, mostly too high, which misses, and is no better than guessing one value for all (rev-vdW-DF2 was 50% off, and misses). The worst was four times too high, in a perfect layer that left its fragments no free site, and 3 more layers gave no value. The 10 chances that a precursor reacts at a collision were 4.2 decades off, too high in 8, which misses, and is no better than guessing one value for all (rev-vdW-DF2 was 4.0 decades off, too high in 8, and misses). About half of those references are our estimates from the dose that saturates a face, whereas the calculation is for its best site. The 12 chances that H₂ or CH₄ reacts at a collision with a metal were 1.6 decades off, too high in 12, which passes (rev-vdW-DF2 was 1.0 decades off, too high in 10, and passes). The 43 full layers' densities were 27% off, which misses. On metals the outcome was right for 42 of 43 molecules that react on heating, and 18 of 27 that leave whole, which misses. Another 5 of its slowest cases hadn't ended. No rate was checked for a precursor of Mo, Ru or Hf, on a native oxide, or for any precursor on a layer.", "The layer is one packing in a small periodic cell, on an ideal slab, and a missing molecule repeats in every cell. A real layer has a range of gaps, and boundaries and dirt, and can spread aside to make room. A co-reactant can also change it, as by hydrolysing a silane's remaining ligands. So these numbers don't say whether a real film grows. No barrier in a layer has been checked against a measurement.", "Forty cases on layers were searched again, from another seed and with twice the effort. In r²SCAN+rVV10, 76 bound states moved by 0.06 eV on average (5% of the binding), and three were lower by 0.2 to 0.9 eV. 126 reactions' tops moved by 0.15 eV (13% of their mean distance from the gas's level): 12 were lower by 0.2 to 1.3 eV, and 14 higher by 0.2 to 1.0. So the fastest rate at 250 °C moved over a hundredfold on 17 of 75 faces. Both searches share their potentials and their rules for sites, and can miss the same path.", "Outside the rates, energies are electronic ones, extrapolated to no smearing, with no zero-point, thermal or entropy terms and no spin–orbit coupling. They hold for this slab and coverage, and the slab's size wasn't varied for this case.", "These are calculated steps on ideal slabs, and no forecast of whether or where a film grows, even where the methods agree. A rule that we built on such steps called 22 of 50 published cases of selective deposition rightly (44%), where always saying “no selectivity” gets 25."], "on_the_full_layer": {"the_layer_alone": {"room_above_the_roomiest_site_Å": 2.4, "work_function_eV": 2.84, "dipole_e_Å": 1.8}, "binding": {"value": {"quantity": "adsorption energy of the whole precursor, which is negative where it binds", "eV": {"r²SCAN+rVV10": -0.48, "optB88-vdW": -0.62, "rev-vdW-DF2": -0.38}, "agreement": "The slab's 3 methods with dispersion agree on the sign, and span 0.24 eV, or 50% of r²SCAN+rVV10's value."}, "held_by": "no bond or hydrogen bond, going by distances", "shortest_distances_Å": {"its C to an inhibitor's H": 2.64}, "height_of_its_W_above_the_undisturbed_layer's_highest_heavy_atom_Å": 2.2, "bader_charge_of_the_bound_molecule_e": -0.09}, "reactions": [{"sort": "scission of its W–CO bond", "equation": "W(CO)₆ → W(CO)₅* + CO*"}], "not_searched": ["No attack on the inhibitor was searched, since none of the usual sorts suits it and this precursor."], "rates": {"celsius": [150, 250, 350], "gas_pressure_Pa": 10, "log10_collisions_with_a_site_per_second": [4.1, 4.1, 4.1], "the_whole_molecule": {"vibrations": "estimated", "entropy_of_adsorption_J_per_mol_K_at_250_C_and_1_bar": -166, "desorption": {"log10_prefactor_per_second_at_250_C": 16.5, "arrhenius_activation_energy_eV_at_250_C": {"r²SCAN+rVV10": 0.36, "optB88-vdW": 0.51}, "log10_rate_constant_per_second": {"r²SCAN+rVV10": [12.2, 13.0, "at once"], "rev-vdW-DF2": ["at once", "at once", "at once"], "optB88-vdW": [10.5, 11.6, 12.4]}}, "log10_share_of_sites_taken_if_it_did_not_react": {"r²SCAN+rVV10": [-8.0, -8.9, -9.5], "rev-vdW-DF2": [-9.2, -9.9, -10.3], "optB88-vdW": [-6.3, -7.6, -8.4], "spread": [2.9, 2.3, 1.9]}}, "reactions": [{"equation": "W(CO)₆ → W(CO)₅* + CO*"}]}}, "run_times": ["annealing of the layer with the learned potential PET-MAD and D3(BJ), 2 runs (126 to 147 atoms): 424 to 437 s each on 16 vCPUs (AMD EPYC).", "search for the precursor's poses on the layer with the learned potential PET-MAD and D3(BJ), 2 runs (139 to 160 atoms): 947 to 1,019 s each on 16 vCPUs (AMD EPYC).", "search for the precursor's reaction in the layer with the learned potential PET-MAD and D3(BJ), 2 runs (139 to 160 atoms): 2,399 to 5,473 s each on 16 vCPUs (AMD EPYC).", "r²SCAN+rVV10 relaxation of a molecule in the DFT code, with the learned potential PET-MAD choosing the steps (13 atoms): 50 s on 8 vCPUs (AMD EPYC).", "r²SCAN+rVV10 single point of a molecule in the DFT code, with a search for lower electronic states (13 atoms): 44 s on 8 vCPUs (AMD EPYC).", "r²SCAN+rVV10 relaxation, with the learned potential PET-MAD choosing the steps, 12 runs (126 to 160 atoms): 66 to 1,504 s each on 16 vCPUs (AMD EPYC, Intel Xeon).", "anneals by molecular dynamics, and relaxations with a learned potential, and not DFT, 4 runs (139 to 160 atoms): 148 to 220 s each on one shared H100.", "r²SCAN+rVV10 single point, with a search for lower electronic states, 10 runs (126 to 160 atoms): 744 to 4,280 s each on 16 vCPUs (AMD EPYC, Intel Xeon).", "r²SCAN+rVV10 search for a saddle in the DFT code, with the learned potential PET-MAD choosing the steps, 2 runs (139 to 160 atoms): 1,823 to 1,837 s each on 16 vCPUs (Intel Xeon).", "r²SCAN+rVV10 held relaxation, with the learned potential PET-MAD choosing the steps, 2 runs (160 atoms): 1,774 to 3,601 s each on 16 vCPUs (Intel Xeon).", "rev-vdW-DF2 single point, with a search for lower electronic states, 10 runs (126 to 160 atoms): 517 to 2,293 s each on 16 vCPUs (AMD EPYC, Intel Xeon).", "optB88-vdW single point, with a search for lower electronic states, 10 runs (126 to 160 atoms): 431 to 3,078 s each on 16 vCPUs (AMD EPYC, Intel Xeon).", "rev-vdW-DF2 single point of a molecule in the DFT code, with a search for lower electronic states (13 atoms): 24 s on 8 vCPUs (AMD EPYC).", "optB88-vdW single point of a molecule in the DFT code, with a search for lower electronic states (13 atoms): 25 s on 8 vCPUs (AMD EPYC)."]}